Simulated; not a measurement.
{"formula": "Cr5B2P", "space_group": "I4/mcm", "property": "surface energy and work function", "of": {"face": "(1 1 0)", "terminations": ["2 Cr, with Cr2P2 at 0.62 Å beneath it as cut", "B, with Cr4B2 at 0.92 Å beneath it as cut"]}, "method": {"name": "r²SCAN on a slab", "program": "dft"}, "notes": ["The cut breaks 44.2 Cr–Cr (2.51 to 2.99 Å), 24.6 Cr–B (2.17 to 2.24 Å) and 9.8 Cr–P (2.37 Å) bonds per nm², for the two new faces together.", "The slab's two sides differ, so its energy and stress are their means, and any pair of numbers is in the order of the terminations.", "The slab is bare and stoichiometric. A learned potential (PET-OMat) chose its cut and starting positions, from which r²SCAN relaxed it, with its middle held.", "The remaining notes are on the crystal's structure and ground state.", "r²SCAN puts the magnetic metals Cr, Fe and Co too low in energy beside many of their compounds, so one that has been made can seem unstable, most of all where that element is among its competing phases.", "r²SCAN can give a metal moments that are too large, or that the real one lacks, and can choose the wrong order."], "caution": "Some of these results are doubtful; see the notes after them.", "structure": {"cell": {"a": 5.594, "c": 10.284}, "sites": [["Cr", "4c", 0, 0, 0], ["Cr", "16l", 0.171, 0.671, 0.138], ["B", "8h", 0.3835, 0.8835, 0], ["P", "4a", 0, 0, 0.25]], "relaxed_in": "r²SCAN", "starting_structure": "a calculated one from the Materials Project", "slab": {"atoms": 48, "thickness_A": 11.9, "surface_cell": {"a": 6.49, "b": 6.49, "gamma": 104.9}}}, "values": {"mean_surface_energy_J_per_m2": null, "work_function_eV": null}, "ground_state": {"method": "r²SCAN", "program": "dft", "energy_above_hull_meV_per_atom": 11, "magnetic_order": "ferrimagnetic", "kind_of_order_is_decided_in_this_method": false}, "notes_on_the_results": {"notes": ["The slab, or the cell that it's set against, may not have kept the crystal's state of spins and orbitals. So its figures are unreliable, and none is given as a value.", "The remaining notes are on the crystal's structure and ground state.", "The magnetic order is undecided, since the lowest states are too close to rank with confidence."], "on_the_method": {"known_error": "None applies, since it gives no value."}}, "run_times": {"this_property": ["The learned potential PET-OMat, first guess at the structure, which DFT may not use (16 atoms): 11 s on 4 vCPUs (AMD EPYC).", "The learned potential PET-OMat, screening and relaxations of candidate slabs, 3 runs (at most 96 atoms): from 61 s (1 face) to 3.0 min (13 faces) on 16 vCPUs, summing to 5.3 min.", "r²SCAN relaxation in a fixed cell, 6 runs (spin-polarised, cell with vacuum): from 57 s (32 atoms, 49 k-points, 6 steps) to 29 min (96 atoms, 28 k-points, 16 steps) on 16 vCPUs (AMD EPYC), summing to 58 min.", "r²SCAN single point, 11 runs (spin-polarised): from 50 s (32 atoms, 100 k-points, cell with vacuum) to 10 min (96 atoms, 50 k-points, cell with vacuum) on 16 vCPUs (AMD EPYC), summing to 31 min.", "Together these used 25 vCPU-hours.", "These runs were for 6 cuts of its faces together."]}}